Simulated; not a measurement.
{"formula": "C4H10NO5P", "space_group": "P-1", "property": "Bader charges", "method": {"name": "r²SCAN+rVV10, with Bader's analysis of the density", "program": "our DFT code", "known_error": "In our tests on over 100 crystals, our DFT code's and VASP's mean charges of an element differed by 0.01 e in the median, and by about 0.3 e at most, in perchlorates, where our DFT code's match a calculation with all the electrons."}, "notes": ["Sites are numbered by element in the order of the structure's list, and are given only where an element's atoms differ by 0.05 e or more.", "A Bader charge is not an oxidation state: in a salt it's usually smaller, and in an alloy it also counts how the atoms share the space.", "Our own script averages the atoms' charges, and gives any maximum of the density on a bond between two like atoms of a non-metal or metalloid to those atoms.", "The remaining notes are on the crystal's structure and ground state.", "In a crystal of molecules, the gap in r²SCAN+rVV10 was typically 35 to 45% narrower than by G₀W₀ in our tests."], "values": {"mean_charges_e": {"C": 0.84, "H": 0.12, "P": 3.81, "O": -1.34, "N": -1.65}, "charges_of_unlike_sites_e": {"C1": 2.15, "C2": 0.37, "C3": 0.42, "C4": 0.41, "H1": 0.08, "H2": 0.1, "H3": 0.06, "H4": 0.08, "H5": 0.53, "H6": 0.06, "H7": 0.05, "H8": 0.06, "H9": 0.05, "H10": 0.1, "O1": -1.15, "O2": -1.26, "O3": -1.39, "O4": -1.38, "O5": -1.53}, "mean_basin_volumes_Å3": {"C": 7.8, "H": 5.6, "P": 3.0, "O": 15.3, "N": 14.5}}, "structure": {"cell": {"a": 6.305, "b": 6.514, "c": 8.952, "alpha": 93.45, "beta": 95.77, "gamma": 96.46}, "sites": [["C", "2i", 0.0238, 0.2795, 0.3285], ["C", "2i", 0.0513, 0.7387, 0.1663], ["C", "2i", 0.2639, 0.9119, 0.5773], ["C", "2i", 0.4116, 0.2206, 0.069], ["H", "2i", 0.0595, 0.3371, 0.7626], ["H", "2i", 0.0308, 0.6632, 0.0533], ["H", "2i", 0.0267, 0.9008, 0.161], ["H", "2i", 0.2592, 0.0427, 0.6579], ["H", "2i", 0.2811, 0.3994, 0.4807], ["H", "2i", 0.2981, 0.9661, 0.469], ["H", "2i", 0.3347, 0.1066, 0.1369], ["H", "2i", 0.3644, 0.1761, 0.9501], ["H", "2i", 0.3832, 0.8142, 0.6184], ["H", "2i", 0.4144, 0.765, 0.9063], ["P", "2i", 0.3701, 0.5318, 0.2588], ["O", "2i", 0.057, 0.7899, 0.5486], ["O", "2i", 0.0649, 0.7543, 0.7989], ["O", "2i", 0.2717, 0.7386, 0.2324], ["O", "2i", 0.3366, 0.4194, 0.0975], ["O", "2i", 0.408, 0.426, 0.6678], ["N", "2i", 0.2234, 0.3884, 0.3681]], "relaxed_in": "r²SCAN+rVV10", "starting_structure": "a measured one from the Crystallography Open Database"}, "ground_state": {"method": "r²SCAN+rVV10", "program": "our DFT code", "energy_above_hull_meV_per_atom": 218, "magnetic_order": "none"}, "notes_on_the_results": {"notes": ["The remaining notes are on the crystal's structure and ground state.", "Its volume ends 10% smaller and its cell's b ends 7% shorter than in the measured structure from which it began. The calculation leaves out thermal and zero-point expansion."]}, "run_times": {"this_property": ["Our DFT code, r²SCAN+rVV10 single point with Bader charges (42 atoms, 120 k-points): 33 s on 16 vCPUs (Intel Xeon)."]}}